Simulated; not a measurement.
{"formula": "LiLuIn2F6", "space_group": "Fm-3m", "property": "band gap", "method": {"name": "HSE06, without phonons or spin–orbit coupling, but for the values that name the coupling", "program": "dft", "known_error": "In our tests on 31 oxides and halides of Zn, Cd, Ga, In, Ge, Sn or Sb, HSE06's gap was nearly always narrower than the measured one, by 0.55 eV on average."}, "values": {"band_gap_eV": 4.0, "gap_type": "direct", "valence_top_at": "X", "conduction_bottom_at": "X", "least_direct_gap_eV": 4.0, "band_gap_with_spin_orbit_eV": 3.98}, "structure": {"cell": {"a": 8.451}, "sites": [["Li", "4a", 0, 0, 0], ["Lu", "4b", 0.5, 0.5, 0.5], ["In", "8c", 0.25, 0.25, 0.25], ["F", "24e", 0.2472, 0, 0]], "relaxed_in": "r²SCAN", "starting_structure": "a calculated one from the Open Quantum Materials Database"}, "ground_state": {"method": "r²SCAN", "program": "dft", "energy_above_hull_meV_per_atom": 144, "band_gap_eV": 3.41, "magnetic_order": "none"}, "notes_on_the_results": {"notes": ["The gap with spin–orbit coupling is HSE06's, less the 0.02 eV that the coupling takes from the gap in r²SCAN on this structure."]}, "run_times": {"this_property": ["HSE06 single point (10 atoms, 4×4×4 k-mesh): 25 s on 16 vCPUs (Intel Xeon).", "r²SCAN+SOC single point with band energies (10 atoms, 4×4×4 k-mesh, with a search for the band edges over many further k-points): 8 s on 16 vCPUs (Intel Xeon).", "Together these used 8.8 vCPU-minutes.", "Of these, the runs added for a study of the band edges with spin–orbit coupling (methods run: r²SCAN+SOC) used 2.1 vCPU-minutes.", "A calculation may also rest on runs that weren't added for it."]}}